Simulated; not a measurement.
{"fragment": "SiH3SiH2", "formula": "Si2H5", "covered_by": "F*, 24 in the cell, or 15.7 a nm²", "face": "TaSi₂(10-12)", "about": "Part of a network of reactions for the thermal atomic layer deposition of TaSi2 on itself. The slab was cut from the crystal at rev-vdW-DF2's lattice (a = 4.800, c = 6.586 Å), and is 7.6 Å thick, with its lowest 52% of atoms held and Si outermost. In rev-vdW-DF2 it had the lowest surface energy of 24 endings of 6 low-index faces that aren't polar, each in its smallest cell, at chemical potentials midway between those of the film's equilibria with its two neighbouring solids. In rev-vdW-DF2's tests of this slab with Cl, CO and an adatom, a finer k-mesh than the energies' moved an energy of adsorption by up to 0.009 eV (0.6%), a wider cell (where the site was the same) by 0.01 eV (0.7%), and more held layers by 0.06 eV (3.8%), where the percentages are of those energies' mean size.", "method": "Plane-wave PAW DFT in our DFT code. rev-vdW-DF2 made the structures and vibrations, from starts that learned potentials proposed, and r²SCAN+rVV10, optB88-vdW and RPBE are single points on those structures. optB88-vdW is close kin to rev-vdW-DF2, so their agreement shows little. RPBE has no dispersion, so it binds large fragments too weakly, to the slab and to each other. A star marks what is adsorbed. Energies are electronic, with no zero-point energy unless they say so. PET-MAD ran with D3 dispersion. The slab is Ta27Si60, with its lowest 45 atoms held, in a cell of 1.53 nm² by 25 Å, with a dipole correction. Its k-mesh is 2×2 shifted for structures and 3×3 shifted for energies, which are extrapolated from a Gaussian smearing of 0.2 eV. Each energy had a search for lower electronic states. rev-vdW-DF2's also tested for a magnet, and the other methods have spin only where it found one. In a bond or a structure the slab's atoms are marked (s) and the layer's (l), and z is from the slab's highest atom under the layer alone. Atoms count as bonded within 1.22 times the sum of their covalent radii plus 0.1 Å, and hollows of different stacking aren't told apart. Wavenumbers are with the slab held still, so by the reduced mass the stretch of a bond to one of its atoms is too low, by up to about half where that atom is much the lighter. The layer is held still too, so the stretch of a heavy atom's bond to one of its light atoms can be several times too low. The layer's copies are spectators, and whatever the equation names is added to them. Every structure has that same count, which stay whole on the slab but are arranged anew, and its energy is taken against the layer alone, as its own search arranged it, which needn't be the lowest way. What is added can squeeze the spectators into the rest of a small cell, which can cost more than on a wide face at this coverage. Only a metal atom that is added, bare or in a complex, may bond to spectators, and not if one of its ligands is their like. Any other bond to one counts as another species, and so as another step. Whether such a layer would form, or last at a process's temperature, isn't tested here.", "the_layer_alone_in_rev-vdW-DF2": {"copies_by_their_bonds": {"F to 1 Si": 12, "F to 1 Si and 1 Ta": 11, "F to 2 Si": 1}, "it_rebuilds_the_face": "It moves atoms of the slab by up to about 1.8 Å."}, "known_errors": ["Against 9 binding energies of H, O and small molecules on Ru, Rh and Ir, derived from measurements, the mean absolute error was 0.33 eV (29% of the mean size) in rev-vdW-DF2, 0.49 (43%) in r²SCAN+rVV10, 0.33 (29%) in optB88-vdW and 0.29 (25%) in RPBE. In rev-vdW-DF2, all of them were too strong. RPBE's error is mostly that of NH₃ and two alkanes, which it binds too weakly or not at all. In rev-vdW-DF2, 7 differences between them of over 0.2 eV (0.61 on average) were 25% off, and 100% had the right sign. So rev-vdW-DF2 missed our pass mark (0.2 eV and 25%, with differences under 50% off and 85% right in sign). Trends between faces are barely tested. No measured case had a halogen, a precursor or a large ligand, or was on Mo or a compound.", "That check is of clean faces. Among spectators only two values were checked, water's binding among O on Ru and CO's barrier to burning among O on Rh (with 0.44 of a layer, against the measured 0.5), and the mean absolute error was 0.18 eV (20% of the mean size) in rev-vdW-DF2, 0.33 (37%) in r²SCAN+rVV10, 0.18 (21%) in optB88-vdW and 0.27 (30%) in RPBE. These are too few for a pass.", "A lower arrangement may exist. A fragment that is no step's reactant has seldom had such a start.", "Of 161 random states and tops on covered faces, a search twice as long from another seed found one lower by over 0.1 eV for 29 (18%), by 1.12 eV at most, and only a higher one for 25. It found one for 1 of the 2 that had none.", "In 14 random cases with no spin in the narrower cells, VASP's r²SCAN+rVV10 gave the saddles' heights over their two ends within 0.008 eV of this program's on average (1.0% of their mean size), and 0.04 eV at worst."], "search": "The learned potential PET-MAD relaxed 118 starts, and then 64 changes to the lowest. One more had DFT's state on the clean face, held while the spectators settled. Some were set aside, as one of the slab's atoms left its site (16 starts); it broke up (16 starts); it bonded to a spectator (14 starts); a spectator rose out of contact with the slab (9 starts). Another learned potential relaxed the lowest again. DFT relaxed 6 of the proposed structures.", "reaction": "2 SiH4(g) → SiH3SiH2* + 1.5 H2(g)", "its_energy_eV": {"covered": {"r²SCAN+rVV10": -0.61, "optB88-vdW": -0.68, "RPBE": 0.12, "signs": "differ, but only by RPBE's"}, "clean": {"rev-vdW-DF2": -1.4, "r²SCAN+rVV10": -1.56, "optB88-vdW": -1.0, "RPBE": -0.46}}, "rise_from_the_clean_face_eV": {"r²SCAN+rVV10": 0.96, "optB88-vdW": 0.32, "RPBE": 0.58, "signs": "agree"}, "in_rev-vdW-DF2": {"bonded": "Si to 1 Si", "bonded_on_the_clean_face": "Si to 2 Si and 1 Ta; H to 1 Ta (×3); Si to 2 Si and 2 Ta", "bonds_to_the_slab_Å": {"Si1–Si(s)": [2.41]}, "own_bonds_Å": {"Si1–H2": 1.49, "Si1–H3": 1.49, "Si1–Si4": 2.36, "Si4–H5": 1.49, "Si4–H6": 1.49, "Si4–H7": 1.49}, "bader_charge_e": 0.38, "bader_charges_e": {"Si1": 1.36, "H2": -0.61, "H3": -0.6, "Si4": 2.1, "H5": -0.62, "H6": -0.63, "H7": -0.63}, "work_function_eV": {"the_layer_alone": 6.29, "with_it": 5.91}, "wavenumbers_cm-1": "48 65 98 116 124 245 355 415 487 504 640 662 831 894 913 916 2153 2158 2185 2189 2198", "to_the_nearest_spectators_Å": ["H3–F(l) 2.53", "H2–F(l) 2.60", "H5–F(l) 2.92"], "structure_Å": "Si1 0.00 0.00 1.24; H2 1.39 0.55 1.24; H3 0.05 -1.45 1.58; Si4 -1.41 1.24 2.67; H5 -1.06 2.68 2.59; H6 -1.16 0.72 4.04; H7 -2.84 1.02 2.30; Si(s) -0.77 0.17 -1.03; F(l) 0.85 -3.21 -0.05; F(l) 2.17 2.50 -0.29; F(l) 1.10 4.11 1.24"}, "doubts": ["Some of these results are doubtful; see the notes after them."], "notes_on_the_results": {"doubts": ["SiH3SiH2*, with the layer, moves an atom of the slab by about 2.37 Å, so it doesn't simply lie on the face as that was cut.", "In rev-vdW-DF2 3 of 6 starts of SiH3SiH2* didn't stay as they were. The lowest of those became SiH2SiH* + 2 H*, 0.27 eV above the given state, which may be short-lived."]}, "run_times": ["a search for a fragment's layers with the learned potential PET-MAD (123 atoms): 4,101 s on 16 vCPUs (AMD EPYC).", "anneals by molecular dynamics, and relaxations with a learned potential, and not DFT (111 atoms): 147 s on one shared H100.", "relaxations with a learned potential, and not DFT, 2 runs (111 to 118 atoms): 2 s each on one shared H100.", "rev-vdW-DF2 relaxation of a slab in our DFT code, 11 runs (111 to 118 atoms): 88 to 813 s each on 16 vCPUs (AMD EPYC, Intel Xeon).", "rev-vdW-DF2 single point on a slab in our DFT code, with a search for lower electronic states, 6 runs (111 to 118 atoms): 29 to 562 s each on 16 vCPUs (AMD EPYC, Intel Xeon).", "a search for a fragment's poses with the learned potential PET-MAD (94 atoms): 172 s on 16 vCPUs (AMD EPYC).", "a search for a fragment's poses among spectators with the learned potential PET-MAD (118 atoms): 1,465 s on 16 vCPUs (Intel Xeon).", "a search for spectators' places around a held fragment with the learned potential PET-MAD (118 atoms): 807 s on 16 vCPUs (Intel Xeon).", "r²SCAN+rVV10 single point on a slab in our DFT code, with a search for lower electronic states, 3 runs (111 to 118 atoms): 196 to 518 s each on 16 vCPUs (AMD EPYC, Intel Xeon).", "optB88-vdW single point on a slab in our DFT code, with a search for lower electronic states, 3 runs (111 to 118 atoms): 67 to 112 s each on 16 vCPUs (AMD EPYC, Intel Xeon).", "RPBE single point on a slab in our DFT code, with a search for lower electronic states, 3 runs (111 to 118 atoms): 65 to 89 s each on 16 vCPUs (AMD EPYC, Intel Xeon).", "rev-vdW-DF2 force constants of an adsorbate by finite differences in our DFT code, 2 runs (118 atoms): 298 to 570 s each on 16 vCPUs (AMD EPYC)."]}